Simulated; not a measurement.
{"material": "amorphous As₃₂Si₂₅Te₄₃", "nominal_atomic_percent": {"As": 32.0, "Si": 25.0, "Te": 43.0}, "how_its_cells_were_made": "A learned potential (a NEP) cooled 6 melts of about 100 atoms (starting temperature 1200 K) at 0.7 K/ps, under 0.3 GPa, and another, PET-MAD, annealed them. VASP, in r²SCAN+rVV10 without spin, then relaxed each glass's atoms and volume at 0 K. The melts were cooled under a load, which was chosen to bring six trial glasses near their measured densities. So fast a quench leaves more disorder than a real glass has, and the composition may really crystallise or unmix.", "cell": "Number 1 of 6. One cell's values scatter about the glass's.", "atoms_in_the_cell": {"As": 32, "Si": 25, "Te": 43}, "structure": {"method": "A learned potential's quench, last relaxed in r²SCAN+rVV10 by our DFT code.", "cubic_cell_side_angstrom": 14.642, "positions_angstrom": {"As": [[2.76, 6.31, 8.5], [13.95, 9.31, 10.31], [1.41, 4.33, 11.84], [6.62, 10.13, 12.02], [2.41, 3.2, 5.9], [8.84, 4.21, 4.26], [0.82, 5.13, 0.57], [0.46, 8.17, 7.56], [12.63, 8.53, 13.63], [1.89, 1.04, 0.92], [3.73, 2.22, 14.41], [1.32, 1.85, 11.72], [5.74, 3.34, 3.26], [8.72, 8.21, 13.65], [0.15, 1.25, 13.8], [10.79, 7.48, 2.99], [11.55, 1.59, 5.27], [9.74, 3.94, 8.14], [0.6, 11.38, 5.54], [4.78, 2.5, 5.47], [4.42, 13.72, 12.13], [11.12, 5.05, 4.81], [5.17, 6.15, 7.8], [8.92, 10.22, 0.44], [2.11, 9.53, 6.24], [5.84, 13.52, 14.21], [6.2, 0.94, 2.7], [2.49, 12.32, 4.29], [3.01, 13.49, 0.94], [4.91, 12.25, 6.82], [11.71, 3.62, 6.71], [7.9, 0.82, 6.29]], "Si": [[2.96, 11.13, 7.81], [6.72, 9.82, 1.33], [8.13, 4.62, 6.48], [5.7, 2.61, 9.02], [5.25, 11.76, 10.9], [12.15, 6.42, 14.51], [2.27, 2.53, 8.19], [8.68, 7.93, 4.06], [5.74, 1.14, 0.37], [8.38, 11.38, 13.06], [9.09, 1.67, 8.17], [4.05, 3.77, 1.55], [13.96, 5.44, 11.46], [9.29, 1.9, 4.66], [5.89, 3.95, 7.06], [10.66, 8.74, 12.3], [2.35, 6.94, 0.38], [14.2, 7.74, 12.02], [2.37, 5.54, 6.29], [14.07, 1.17, 10.45], [2.59, 4.31, 9.76], [12.5, 7.79, 9.32], [8.63, 1.03, 2.58], [1.36, 12.34, 2.22], [0.05, 13.62, 13.15]], "Te": [[1.73, 0.14, 4.38], [11.99, 11.38, 7.65], [11.38, 13.08, 4.52], [1.15, 12.87, 7.63], [5.02, 9.66, 14.07], [4.61, 5.83, 0.14], [4.4, 6.65, 5.32], [10.24, 7.26, 10.32], [4.85, 4.09, 10.87], [6.7, 7.54, 2.51], [7.61, 1.54, 10.2], [14.1, 13.98, 2.48], [9.57, 2.62, 0.82], [0.22, 6.48, 5.41], [12.46, 8.81, 6.9], [11.7, 1.79, 10.98], [12.46, 3.27, 3.4], [9.0, 10.37, 4.46], [8.25, 13.86, 13.24], [12.25, 4.41, 13.02], [9.37, 13.16, 6.56], [4.01, 0.74, 8.56], [7.22, 2.93, 14.0], [13.57, 6.29, 1.97], [9.72, 6.42, 0.73], [3.32, 10.31, 10.16], [10.94, 0.05, 8.79], [13.5, 5.45, 8.99], [0.44, 10.25, 1.14], [10.44, 11.16, 11.62], [14.21, 13.27, 10.7], [14.52, 1.78, 8.04], [6.63, 12.26, 8.83], [2.57, 8.61, 2.25], [13.08, 12.45, 0.02], [8.45, 7.18, 6.48], [5.68, 11.63, 2.81], [1.99, 8.0, 12.75], [9.82, 13.47, 2.17], [1.9, 4.2, 2.75], [2.39, 12.33, 13.33], [5.77, 10.25, 5.24], [11.51, 10.06, 3.21]]}}, "density": {"method": "The volume that VASP's r²SCAN+rVV10 gave after the learned potential's quench.", "known_error": "It was about 4% under the measured density in 32 chalcogenide glasses and films.", "g_per_cm3": 4.54}, "thermal_conductivity": {"method": "Calculated by the harmonic theory of Allen and Feldman, in r²SCAN+rVV10 without spin, by our plane-wave PAW DFT code. That relaxed the cell's atoms again at its volume, to 0.003 eV/Å, and found its force constants by perturbation theory, at 300 eV and Γ. They were interpolated to 4×4×4 wavevectors. The long-ranged forces of the Born charges are left out in this cell, and the levels there are smeared by 0.05 eV. A mode's diffusivity sums its couplings to the others by the heat flux, and we gave that sum's delta function a Gaussian's standard deviation of 0.42 meV, which is four spacings of the lower half of the modes. The modes have Bose–Einstein statistics, and the structure is frozen at every temperature. Anharmonicity, the long free paths of sound waves, any electrons' heat and a film's interfaces are left out.", "known_error": "It usually reads low, and it failed its check on changes. For about 35 chalcogenide glasses and films at room temperature, it gave a median of about 0.75 of the measured value, and 0.6 to 1.15 for eight in ten. Most bulk selenides read about 0.7, as did Ge₂Sb₂Te₅, the best-measured film, while one laboratory's films and two Te-rich glasses mostly read high. It followed the changes among bulk Ge–Ga–Se glasses, but among like tellurides it did worse than assuming none. Other temperatures are unchecked, and many such glasses soften or crystallise below 600 K.", "at_300_k_w_per_m_k": 0.127, "along_x_y_and_z_at_300_k_w_per_m_k": [0.117, 0.124, 0.14], "by_temperature_w_per_m_k": {"100 K": 0.116, "150 K": 0.122, "200 K": 0.125, "250 K": 0.126, "300 K": 0.127, "400 K": 0.128, "500 K": 0.128, "600 K": 0.128}, "notes_on_the_results": {"cautions": ["Its response to a field was very uneven, or off by over 10% by the program's estimate, so it was run again without the field."]}}, "run_times": ["r²SCAN+rVV10 relaxation, perturbation theory with a field and Allen–Feldman sums in our DFT code (100 atoms): 911 s on 16 vCPUs (AMD EPYC).", "r²SCAN+rVV10 relaxation, perturbation theory and Allen–Feldman sums in our DFT code (100 atoms): 784 s on 16 vCPUs (AMD EPYC)."]}